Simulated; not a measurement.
{"formula": "TiCrAl", "space_group": "Amm2", "property": "band gap", "method": {"name": "HSE06, without phonons or spin–orbit coupling", "program": "dft", "known_error": "In our tests HSE06 closed several narrow gaps, of up to 0.3 eV, and an optical one of 0.75 eV. A zero can also be false where the real crystal has a lower symmetry."}, "notes": ["The remaining notes are on the crystal's structure and ground state.", "r²SCAN puts the magnetic metals Cr, Fe and Co too low in energy beside many of their compounds, so one that has been made can seem unstable, most of all where that element is among its competing phases.", "r²SCAN can give a metal moments that are too large, or that the real one lacks, and can choose the wrong order.", "r²SCAN's large moments on Cr made several metals' volumes over 5% too large in our tests."], "caution": "The crystal's structure or ground state is in some doubt; see the notes after the results.", "values": {"band_gap_eV": 0.0}, "structure": {"cell": {"a": 8.331, "b": 5.126, "c": 8.763}, "sites": [["Ti", "4c", 0.1827, 0, 0], ["Ti", "4c", 0.3067, 0, 0.3417], ["Cr", "2a", 0, 0, 0.5082], ["Cr", "2b", 0.5, 0, 0.8393], ["Cr", "4d", 0, 0.2291, 0.2587], ["Al", "4c", 0.2452, 0, 0.6772], ["Al", "4e", 0.5, 0.245, 0.0835]], "relaxed_in": "r²SCAN", "starting_structure": "a calculated one from the Materials Project"}, "ground_state": {"method": "r²SCAN", "program": "dft", "energy_above_hull_meV_per_atom": 136, "band_gap_eV": 0.0, "magnetic_order": "antiferromagnetic"}, "notes_on_the_results": {"notes": ["The remaining notes are on the crystal's structure and ground state.", "In its magnetic order, a distortion strains the crystal by up to 0.9% and shifts atoms by up to 0.09 Å, which is averaged out in the structure that is given."]}, "run_times": {"this_property": ["HSE06 single point with band energies (24 atoms, 54 k-points, bands at 12 k-points, spin-polarised): 1.8 min on 32 vCPUs (AMD EPYC).", "HSE06 single point (24 atoms, 54 k-points, spin-polarised): 71 s on 32 vCPUs (AMD EPYC).", "Together these used 94 vCPU-minutes."]}}